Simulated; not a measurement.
{"formula": "BaTcO3", "space_group": "P6_3/mmc", "property": "Bader charges", "method": {"name": "r²SCAN, with Bader's analysis of the density", "program": "our DFT code", "known_error": "In our tests on over 100 crystals, our DFT code's and VASP's mean charges of an element differed by 0.01 e in the median, and by about 0.3 e at most, in perchlorates, where our DFT code's match a calculation with all the electrons."}, "notes": ["Sites are numbered by element in the order of the structure's list, and are given only where an element's atoms differ by 0.05 e or more.", "A Bader charge is not an oxidation state: in a salt it's usually smaller, and in an alloy it also counts how the atoms share the space.", "Our own script averages the atoms' charges, and gives any maximum of the density on a bond between two like atoms of a non-metal or metalloid to those atoms.", "The remaining notes are on the crystal's structure and ground state.", "r²SCAN can choose the wrong magnetic order, or give one to a crystal that really has none."], "caution": "The crystal's structure or ground state is in some doubt; see the notes after the results.", "structure": {"cell": {"a": 5.773, "c": 14.093}, "sites": [["Ba", "2b", 0, 0, 0.25], ["Ba", "4f", "1/3", "2/3", 0.0921], ["Tc", "2a", 0, 0, 0], ["Tc", "4f", "1/3", "2/3", 0.6583], ["O", "6h", 0.5109, 0.0218, 0.25], ["O", "12k", 0.1654, 0.3308, 0.5807]], "relaxed_in": "r²SCAN", "starting_structure": "a calculated one from the Materials Project"}, "values": {"mean_charges_e": {"Ba": 1.61, "Tc": 2.04, "O": -1.21}, "charges_of_unlike_sites_e": {"Tc1": 2.11, "Tc2": 2.0}, "mean_basin_volumes_Å3": {"Ba": 21.4, "Tc": 10.2, "O": 12.0}}, "ground_state": {"method": "r²SCAN", "program": "our DFT code", "energy_above_hull_meV_per_atom": 0, "magnetic_order": "antiferromagnetic"}, "notes_on_the_results": {"notes": ["The remaining notes are on the crystal's structure and ground state.", "Without a U, the gap in r²SCAN of a compound with moments on an open d shell can be several times too narrow."]}, "run_times": {"this_property": ["Our DFT code, r²SCAN single point with Bader charges (30 atoms, 147 k-points, spin-polarised): 35 s on 16 vCPUs (AMD EPYC)."]}}